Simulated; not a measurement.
{"formula": "Bi4(Te2O10)(IO3)2Cl2", "space_group": "Cc", "property": "electric field gradients and quadrupole couplings", "method": {"name": "r²SCAN", "program": "dft", "known_error": "In our tests on 74 crystals, 83 quadrupole couplings of various elements lay typically 10% from the measured ones, and within 25% four times in five, though small ones can be far off."}, "notes": ["The gradients are for atoms at rest. Vzz is the tensor's principal value of largest size. A coupling is the size of eQVzz/h, for the isotope's tabulated quadrupole moment Q (Stone, IAEA, INDC(NDS)-0833, 2021, and for Bi arXiv:2503.19488). A site's number counts its element's sites in the structure's order. The gradients are calculated with harder PAW data than usual, which can change the gradients at elements other than Bi by about a tenth.", "Spin–orbit coupling is left out, which can move the gradients at and beside Bi, Te and I. In our tests it moved some heavy elements' by next to nothing, and Bi's in Bi₂Se₃ by over half.", "The remaining notes are on the crystal's structure and ground state.", "With spin–orbit coupling a gap in r²SCAN is usually too narrow, so it needn't be nearer the real one than the gap without."], "caution": "Some of these results are doubtful; see the notes after them.", "structure": {"cell": {"a": 22.035, "b": 5.305, "c": 15.172, "beta": 103.98}, "sites": [["Bi", "4a", 0, 0.1277, 0], ["Bi", "4a", 0.0346, 0.2074, 0.2636], ["Bi", "4a", 0.3006, 0.1917, 0.6569], ["Bi", "4a", 0.3333, 0.1286, 0.9155], ["Te", "4a", 0.3979, 0.3202, 0.2925], ["Te", "4a", 0.4391, 0.1817, 0.1188], ["I", "4a", 0.143, 0.2498, 0.7208], ["I", "4a", 0.1737, 0.2962, 0.0236], ["Cl", "4a", 0.0603, 0.3851, 0.448], ["Cl", "4a", 0.2772, 0.4282, 0.4584], ["O", "4a", 0.0105, 0.097, 0.6474], ["O", "4a", 0.114, 0.071, 0.8077], ["O", "4a", 0.1157, 0.1385, 0.0711], ["O", "4a", 0.1334, 0.4438, 0.2664], ["O", "4a", 0.1995, 0.4727, 0.6125], ["O", "4a", 0.2256, 0.1821, 0.7636], ["O", "4a", 0.236, 0.0643, 0.055], ["O", "4a", 0.3252, 0.118, 0.2578], ["O", "4a", 0.3532, 0.3847, 0.8071], ["O", "4a", 0.364, -0.0018, 0.0749], ["O", "4a", 0.3922, 0.4467, 0.1687], ["O", "4a", 0.412, 0.168, 0.4099], ["O", "4a", 0.4215, 0.3251, 0.9994], ["O", "4a", 0.4463, 0.056, 0.2427], ["O", "4a", 0.4768, 0.4816, 0.3381], ["O", "4a", 0.4917, 0.0908, 0.6068]], "relaxed_in": "r²SCAN", "starting_structure": "a measured one from the Crystallography Open Database"}, "values": {"sites": {"Bi1": {"Vzz_1e21_V_per_m2": 12.6, "asymmetry": 0.63, "Vzz_axis": "at 80° to its shortest bond (to O)", "isotope": "209Bi", "quadrupole_coupling_size_MHz": 129, "highest_NQR_line_MHz": 20.8}, "Bi2": {"Vzz_1e21_V_per_m2": -15.3, "asymmetry": 0.75, "Vzz_axis": "at 43° to its shortest bond (to O)", "isotope": "209Bi", "quadrupole_coupling_size_MHz": 156, "highest_NQR_line_MHz": 24.8}, "Bi3": {"Vzz_1e21_V_per_m2": -24.7, "asymmetry": 0.75, "Vzz_axis": "at 22° to its shortest bond (to O)", "isotope": "209Bi", "quadrupole_coupling_size_MHz": 252, "highest_NQR_line_MHz": 40.0}, "Bi4": {"Vzz_1e21_V_per_m2": -11.3, "asymmetry": 0.85, "Vzz_axis": "at 52° to its shortest bond (to O)", "isotope": "209Bi", "quadrupole_coupling_size_MHz": 115, "highest_NQR_line_MHz": 18.0}, "Te1": {"Vzz_1e21_V_per_m2": -6.76, "asymmetry": 0.56}, "Te2": {"Vzz_1e21_V_per_m2": -5.81, "asymmetry": 0.37}, "I1": {"Vzz_1e21_V_per_m2": -56.2, "asymmetry": 0.3, "isotope": "127I", "quadrupole_coupling_size_MHz": 935, "highest_NQR_line_MHz": 276}, "I2": {"Vzz_1e21_V_per_m2": -55.4, "asymmetry": 0.15, "isotope": "127I", "quadrupole_coupling_size_MHz": 921, "highest_NQR_line_MHz": 275}, "Cl1": {"Vzz_1e21_V_per_m2": 4.43, "asymmetry": 0.36, "isotope": "35Cl", "quadrupole_coupling_size_MHz": 8.76, "highest_NQR_line_MHz": 4.47}, "Cl2": {"Vzz_1e21_V_per_m2": 5.58, "asymmetry": 0.96, "isotope": "35Cl", "quadrupole_coupling_size_MHz": 11.0, "highest_NQR_line_MHz": 6.31}, "O1": {"Vzz_1e21_V_per_m2": 11.0, "asymmetry": 0.55, "isotope": "17O", "quadrupole_coupling_size_MHz": 6.83, "highest_NQR_line_MHz": 1.94}, "O2": {"Vzz_1e21_V_per_m2": 13.3, "asymmetry": 0.48, "isotope": "17O", "quadrupole_coupling_size_MHz": 8.22, "highest_NQR_line_MHz": 2.37}, "O3": {"Vzz_1e21_V_per_m2": 14.0, "asymmetry": 0.14, "isotope": "17O", "quadrupole_coupling_size_MHz": 8.7, "highest_NQR_line_MHz": 2.6}, "O4": {"Vzz_1e21_V_per_m2": 14.4, "asymmetry": 0.25, "isotope": "17O", "quadrupole_coupling_size_MHz": 8.94, "highest_NQR_line_MHz": 2.65}, "O5": {"Vzz_1e21_V_per_m2": 14.8, "asymmetry": 0.25, "isotope": "17O", "quadrupole_coupling_size_MHz": 9.17, "highest_NQR_line_MHz": 2.72}, "O6": {"Vzz_1e21_V_per_m2": 14.7, "asymmetry": 0.22, "isotope": "17O", "quadrupole_coupling_size_MHz": 9.1, "highest_NQR_line_MHz": 2.7}, "O7": {"Vzz_1e21_V_per_m2": 14.8, "asymmetry": 0.13, "isotope": "17O", "quadrupole_coupling_size_MHz": 9.13, "highest_NQR_line_MHz": 2.73}, "O8": {"Vzz_1e21_V_per_m2": 12.4, "asymmetry": 0.45, "isotope": "17O", "quadrupole_coupling_size_MHz": 7.67, "highest_NQR_line_MHz": 2.22}, "O9": {"Vzz_1e21_V_per_m2": 12.5, "asymmetry": 0.66, "isotope": "17O", "quadrupole_coupling_size_MHz": 7.71, "highest_NQR_line_MHz": 2.16}, "O10": {"Vzz_1e21_V_per_m2": 10.9, "asymmetry": 0.87, "isotope": "17O", "quadrupole_coupling_size_MHz": 6.73, "highest_NQR_line_MHz": 1.82}, "O11": {"Vzz_1e21_V_per_m2": -11.3, "asymmetry": 0.74, "isotope": "17O", "quadrupole_coupling_size_MHz": 6.96, "highest_NQR_line_MHz": 1.92}, "O12": {"Vzz_1e21_V_per_m2": -9.97, "asymmetry": 0.98, "isotope": "17O", "quadrupole_coupling_size_MHz": 6.17, "highest_NQR_line_MHz": 1.64}, "O13": {"Vzz_1e21_V_per_m2": -10.4, "asymmetry": 0.76, "isotope": "17O", "quadrupole_coupling_size_MHz": 6.42, "highest_NQR_line_MHz": 1.77}, "O14": {"Vzz_1e21_V_per_m2": -11.1, "asymmetry": 0.69, "isotope": "17O", "quadrupole_coupling_size_MHz": 6.86, "highest_NQR_line_MHz": 1.91}, "O15": {"Vzz_1e21_V_per_m2": 11.1, "asymmetry": 0.83, "isotope": "17O", "quadrupole_coupling_size_MHz": 6.84, "highest_NQR_line_MHz": 1.86}, "O16": {"Vzz_1e21_V_per_m2": 11.8, "asymmetry": 0.62, "isotope": "17O", "quadrupole_coupling_size_MHz": 7.28, "highest_NQR_line_MHz": 2.05}}}, "ground_state": {"method": "r²SCAN", "program": "dft", "energy_above_hull_meV_per_atom": 0, "magnetic_order": "none"}, "notes_on_the_results": {"notes": ["By Löwdin's projections, Bi1's p orbital along the axis of Vzz holds 0.50 electrons, and the two across it 0.51 each on average; Bi2's p orbital along the axis of Vzz holds 0.53 electrons, and the two across it 0.49 each on average; Bi3's p orbital along the axis of Vzz holds 0.53 electrons, and the two across it 0.47 each on average. These counts move charge from anions to cations, so they compare only between sites with like neighbours, and to about 0.03 electron. In our tests an imbalance of under 0.2 electron followed the gradient poorly.", "Where the asymmetry is near 1, Vzz's sign and axis say little.", "The remaining notes are on the crystal's structure and ground state.", "The ground state's band edges weren't searched for again with spin–orbit coupling, so its gap with that may be too wide.", "Without spin–orbit coupling, a wide gap in r²SCAN of an oxide of Bi is typically within about 10% of the measured edge of absorption."]}, "run_times": {"this_property": ["r²SCAN single point with electric field gradients (52 atoms, 60 k-points, 800 eV cutoff): 3.6 min on 16 vCPUs (AMD EPYC).", "r²SCAN single point (52 atoms, 60 k-points): 1.7 min on 16 vCPUs (AMD EPYC).", "Together these used 85 vCPU-minutes."]}}